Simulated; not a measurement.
{"fragment": "Al(CH3CH(CH2)CH3)2(iPr-amd)", "formula": "AlC16H35N2", "abbreviations": {"CH3CH(CH2)CH3": "isobutyl, C4H9", "iPr-amd": "N,N'-diisopropylacetamidinate, C8H17N2"}, "face": "Ni₂Al₃(10-11)", "about": "Part of a network of reactions for the thermal atomic layer deposition of Ni2Al3 on itself. The slab was cut from the crystal at rev-vdW-DF2's lattice (a = 4.023, c = 4.895 Å), and is 8.5 Å thick, with its lowest 56% of atoms held and Al outermost. In rev-vdW-DF2 it had the lowest surface energy of 27 endings of 9 low-index faces that aren't polar, each in its smallest cell, at chemical potentials midway between those of the film's equilibria with its two neighbouring solids. In rev-vdW-DF2's tests of this slab with Cl, CO and an adatom, a finer k-mesh than the energies' moved an energy of adsorption by up to 0.01 eV (0.9%), a wider cell (where the site was the same) by 0.01 eV (0.9%), and more held layers by 0.04 eV (2.9%), where the percentages are of those energies' mean size.", "method": "Plane-wave PAW DFT. rev-vdW-DF2 made the structures and vibrations, from starts that learned potentials proposed, and r²SCAN+rVV10, optB88-vdW and RPBE are single points on those structures. optB88-vdW is close kin to rev-vdW-DF2, so their agreement shows little, and RPBE has no dispersion, so it binds large fragments too weakly. A star marks what is adsorbed. Each fragment is alone in its cell on a clean face, where a film that grows is crowded and rough. Energies are electronic, with no zero-point energy unless they say so. The slab is Al96Ni48, with its lowest 80 atoms held, in a cell of 1.93 nm² by 30 Å, with a dipole correction. Its k-mesh is 2×2 shifted for structures and 3×3 for energies, which are extrapolated from a Gaussian smearing of 0.2 eV. Each energy had a search for lower electronic states. rev-vdW-DF2's also tested for a magnet, and the other methods have spin only where it found one. Free molecules and solids were relaxed in rev-vdW-DF2 too, in cells and meshes of their own, and each method has one cutoff for them and the slab. Atoms count as bonded within 1.22 times the sum of their covalent radii plus 0.1 Å, and hollows of different stacking aren't told apart. Wavenumbers are with the slab held still, so by the reduced mass the stretch of a bond to one of its atoms is too low, by up to about half where that atom is much the lighter.", "search": "The learned potential PET-MAD relaxed 112 starts, which were made by docking it at random sites. It then tried 96 changes to the lowest. Another learned potential relaxed 144 more starts. DFT relaxed 4 of the proposed structures.", "known_errors": ["Against 9 binding energies of H, O and small molecules on Ru, Rh and Ir, derived from measurements, the mean absolute error was 0.33 eV (29% of the mean size) in rev-vdW-DF2, 0.49 (43%) in r²SCAN+rVV10, 0.33 (29%) in optB88-vdW and 0.29 (25%) in RPBE. In rev-vdW-DF2, all of them were too strong. RPBE's error is mostly that of NH₃ and two alkanes, which it binds too weakly or not at all. In rev-vdW-DF2, 7 differences between them of over 0.2 eV (0.61 on average) were 25% off, and 100% had the right sign. So rev-vdW-DF2 missed our pass mark (0.2 eV and 25%, with differences under 50% off and 85% right in sign). Trends between faces are barely tested. No measured case had a halogen, a precursor or a large ligand, or was on Mo or a compound.", "In all 26 whole reactions that were checked against tabulated enthalpies (of metal halides, carbonyls and RuO₄), all four methods put the way from the gaseous precursor to the film too far uphill, by a mean 1.6 to 1.9 eV a molecule (47% to 57% of the mean size). Their spread doesn't show this error, and how it's shared among the steps is unknown.", "A random 75 early fragments were searched again, about three times as hard and from another seed. In rev-vdW-DF2 that found a state over 0.1 eV lower (3% of a mean formation energy) in 6 of them, by at most 0.8 eV. The larger ones among them had had about 50 to 65 starts on PET-MAD, where later ones have 112."], "first_starts_that_became_something_else_on_PET-MAD": {"Al(CH3CH(CH2)CH3)(iPr-amd)* + CH3CH(CH2)CH3*": 14}, "adsorption_energy_eV": {"reaction": "Al(CH3CH(CH2)CH3)2(iPr-amd)(g) → Al(CH3CH(CH2)CH3)2(iPr-amd)*", "rev-vdW-DF2": -1.64, "r²SCAN+rVV10": -1.75, "optB88-vdW": -1.84, "RPBE": 0.98, "range": "2.82 eV, 182% of their mean size (0.20 eV without RPBE)", "signs": "differ, but only by RPBE's"}, "formation_energy_eV": {"reaction": "Al(solid) + 16 CH4(g) + 2 NH3(g) → Al(CH3CH(CH2)CH3)2(iPr-amd)* + 17.5 H2(g)", "rev-vdW-DF2": 8.86, "r²SCAN+rVV10": 10.26, "optB88-vdW": 8.28, "RPBE": 14.8, "range": "6.52 eV, 62% of their mean size (1.98 eV without RPBE)", "signs": "agree"}, "desorption": {"about": "Whole, by detailed balance with an ideal gas, assuming that every collision sticks with no barrier, on 15 sites a nm². It may react sooner. The adsorbate's atoms vibrate harmonically on a rigid slab, with imaginary modes and those under 50 cm⁻¹ raised to that, which understates the entropy of what is loosely bound.", "°C": [200, 300, 400], "rev-vdW-DF2_zero_point_change_on_adsorbing_eV": -0.02, "free_energy_of_adsorption_at_10_Pa_eV": {"rev-vdW-DF2": [0.11, 0.48, 0.84], "r²SCAN+rVV10": [-0.01, 0.36, 0.72], "optB88-vdW": [-0.09, 0.28, 0.64]}, "log10_rate_constant_per_s": {"rev-vdW-DF2": [4.9, 7.8, 9.9], "r²SCAN+rVV10": [3.6, 6.8, 9.0], "optB88-vdW": [2.7, 6.1, 8.4], "range": [2.2, 1.7, 1.5]}, "unbound_at_this_structure_or_too_weakly_bound_for_a_rate_in": ["RPBE"]}, "in_rev-vdW-DF2": {"bonded": "C to 1 Al; N to 1 Al (×2)", "bonds_to_the_slab_Å": {"C32–Al(s)": [2.08], "N33–Al(s)": [2.05], "N44–Al(s)": [2.05]}, "own_bonds_Å": {"Al1–C2": 2.03, "C2–C5": 1.55, "C5–C7": 1.53, "C5–C11": 1.53, "Al1–C15": 2.01, "C15–C18": 1.54, "C18–C20": 1.53, "C18–C24": 1.53, "Al1–C32": 2.5, "C28–C32": 1.53, "Al1–N33": 2.01, "C32–N33": 1.58, "N33–C34": 1.51, "C34–C36": 1.53, "C34–C40": 1.53, "Al1–N44": 2.0, "C32–N44": 1.57, "N44–C45": 1.51, "C45–C47": 1.53, "C45–C51": 1.53}, "bader_charge_e": -1.78, "bader_charges_e": {"Al1": 2.3, "C2": -0.63, "C5": 0.09, "C7": 0.03, "C11": 0.03, "C15": -0.68, "C18": 0.09, "C20": 0.02, "C24": 0.02, "C28": 0.02, "C32": -0.13, "N33": -1.42, "C34": 0.3, "C36": 0.01, "C40": -0.0, "N44": -1.43, "C45": 0.3, "C47": -0.01, "C51": 0.01}, "work_function_eV": {"clean": 3.88, "with_it": 3.49}, "largest_move_of_a_slab_atom_Å": 0.46, "wavenumbers_cm-1": "36 42 49 65 66 76 84 88 97 110 122 131 136 144 155 160 165 171 211 212 225 229 235 243 251 253 256 266 275 281 286 293 311 324 347 351 362 378 387 398 412 420 426 446 464 523 549 578 591 603 618 626 679 680 742 806 810 812 835 891 897 903 905 907 911 921 924 931 937 938 944 992 1013 1029 1032 1041 1058 1062 1078 1084 1114 1130 1138 1144 1149 1150 1152 1164 1188 1201 1279 1292 1293 1299 1301 1314 1323 1326 1329 1332 1335 1344 1349 1359 1362 1363 1365 1366 1404 1411 1413 1417 1418 1423 1429 1431 1433 1435 1436 1438 1439 1442 1448 1449 1451 1452 1458 2826 2859 2860 2865 2870 2883 2894 2908 2919 2924 2925 2929 2930 2933 2937 2957 2957 2962 2972 2975 2980 2983 2989 2990 2992 2994 3001 3005 3009 3009 3012 3013 3021 3024 3030", "structure_Å": "Al1 0.00 0.00 3.18; C2 -0.21 0.32 5.17; H3 0.66 0.96 5.40; H4 -1.07 0.97 5.41; C5 -0.21 -0.85 6.20; H6 0.04 -1.80 5.71; C7 0.84 -0.63 7.30; H8 0.62 0.30 7.86; H9 1.85 -0.53 6.87; H10 0.86 -1.46 8.02; C11 -1.59 -1.03 6.86; H12 -1.86 -0.12 7.42; H13 -2.38 -1.21 6.12; H14 -1.59 -1.88 7.56; C15 1.53 -1.27 2.88; H16 2.14 -0.98 2.00; H17 1.03 -2.22 2.57; C18 2.54 -1.60 4.01; H19 1.98 -1.86 4.93; C20 3.38 -2.83 3.63; H21 4.00 -2.61 2.74; H22 2.75 -3.70 3.39; H23 4.08 -3.11 4.44; C24 3.46 -0.42 4.32; H25 2.90 0.44 4.73; H26 4.23 -0.70 5.05; H27 3.97 -0.08 3.40; C28 -2.79 1.88 3.14; H29 -2.50 1.71 4.19; H30 -3.81 1.50 3.01; H31 -2.86 2.97 2.99; C32 -1.86 1.27 2.10; N33 -0.37 1.74 2.24; C34 -0.06 2.84 3.23; H35 -0.56 2.59 4.18; C36 1.45 2.86 3.49; H37 1.68 3.50 4.36; H38 1.99 3.27 2.62; H39 1.87 1.86 3.69; C40 -0.49 4.26 2.87; H41 -0.38 4.92 3.74; H42 0.17 4.68 2.09; H43 -1.53 4.33 2.52; N44 -1.74 -0.29 2.24; C45 -2.62 -0.99 3.25; H46 -2.60 -0.40 4.18; C47 -4.09 -1.19 2.87; H48 -4.66 -1.53 3.75; H49 -4.18 -1.99 2.11; H50 -4.57 -0.28 2.49; C51 -2.01 -2.37 3.56; H52 -2.01 -3.00 2.66; H53 -2.61 -2.88 4.33; H54 -0.98 -2.30 3.93; Al(s) -2.52 1.71 0.18; Al(s) 0.30 2.07 0.33; Al(s) -1.77 -1.04 0.33"}, "doubts": ["Some of these results are doubtful; see the notes after them."], "notes_on_the_results": {"doubts": ["In DFT 2 of its 4 starts didn't stay whole, and the lowest of those became Al(CH3CH(CH2)CH3)2* + iPr-amd*, so this minimum may be a high and short-lived one, whose energy is no guide to how strongly the face binds it."]}, "run_times": ["a search for a fragment's poses with the learned potential PET-MAD (198 atoms): 1,892 s on 16 vCPUs (AMD EPYC).", "relaxations with a learned potential, and not DFT (198 atoms): 44 s on one shared H100.", "rev-vdW-DF2 relaxation of a slab, 5 runs (144 to 198 atoms): 128 to 7,111 s each on 16 vCPUs (AMD EPYC, Intel Xeon).", "a run of the DFT code that needed more memory, 2 runs (144 to 198 atoms): 347 to 572 s each on 16 vCPUs (AMD EPYC, Intel Xeon).", "rev-vdW-DF2 single point on a slab, with a search for lower electronic states, 2 runs (144 to 198 atoms): 327 to 515 s each on 32 vCPUs (AMD EPYC).", "r²SCAN+rVV10 single point on a slab, with a search for lower electronic states, 2 runs (144 to 198 atoms): 364 to 411 s each on 16 vCPUs (AMD EPYC, Intel Xeon).", "optB88-vdW single point on a slab, with a search for lower electronic states, 2 runs (144 to 198 atoms): 116 to 301 s each on 16 vCPUs (AMD EPYC, Intel Xeon).", "RPBE single point on a slab, with a search for lower electronic states, 2 runs (144 to 198 atoms): 131 to 268 s each on 16 vCPUs (AMD EPYC, Intel Xeon).", "rev-vdW-DF2 single point on a slab, with a search for lower electronic states (144 atoms): 91 s on 16 vCPUs (Intel Xeon).", "rev-vdW-DF2 force constants of an adsorbate by finite differences in the DFT code, 9 runs (198 atoms): 1,449 to 6,033 s each on 16 vCPUs (AMD EPYC, Intel Xeon)."]}